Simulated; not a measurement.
{"formula": "InNbO4", "space_group": "P2/c", "property": "point defect", "of": {"defect": "N on O's site", "site": ["O", "4g", 0.2851, 0.3974, 0.0615]}, "method": {"name": "r²SCAN supercell at one k-point, searched from several starting structures in PBEsol, relaxed in VASP, given its energies by single points in our DFT code, corrected for its size, and set against HSE06's band edges, with VASP's changes of energy in a larger supercell of 240 atoms", "program": "VASP 6.6.1 for the supercells' structures, with our DFT code for their energies, our DFT code for the band edges and the permittivity, and pydefect 0.10.1 for the correction", "known_error": "Twenty-four acceptors' levels were 0.26 eV from measured ones on average, and mostly too deep; formation energies were 0.5 eV off for Schottky and Frenkel pairs, nearly all in halides, and a like calculation of neutral oxygen vacancies was 0.8 eV off; those tests had no larger supercell, with which 21 acceptors' error fell from 0.22 to 0.16 eV. All those tests but the oxygen vacancies' had VASP's energies for the supercells, and not our DFT code's. The cells weren't relaxed again in our DFT code, which would usually change the energies only slightly. A capture's relaxation and emission peak are more sensitive to that."}, "notes": ["The remaining notes are on the crystal's structure and ground state.", "In a wide-gap oxide of Ti, V, Nb, Ta, Mo or W, the gap in r²SCAN is typically 0 to 15% below the measured edge of absorption, by our tests."], "caution": "Some of these results are doubtful; see the notes after them.", "structure": {"cell": {"a": 4.858, "b": 5.798, "c": 5.153, "beta": 91.02}, "sites": [["In", "2e", 0, 0.1811, 0.25], ["Nb", "2f", 0.5, 0.6782, 0.25], ["O", "4g", 0.2403, 0.1188, 0.5985], ["O", "4g", 0.2851, 0.3974, 0.0615]], "relaxed_in": "r²SCAN", "starting_structure": "a measured one from the Crystallography Open Database"}, "values": {"host_band_gap_eV": 4.8, "stable_charges": null, "transition_levels": [{"charges": "+3/+2", "above_valence_band_eV": 1.18, "below_conduction_band_eV": 3.63}, {"charges": "+2/+1", "above_valence_band_eV": null, "below_conduction_band_eV": null}, {"charges": "+1/0", "above_valence_band_eV": null, "below_conduction_band_eV": null}, {"charges": "0/-1", "above_valence_band_eV": 2.13, "below_conduction_band_eV": 2.67}], "formation_energy_with_fermi_level_at_valence_band_top_eV": {"+3": -2.19, "+2": -1.01, "+1": null, "0": 2.71, "-1": 4.84}, "formation_energy_with_fermi_level_in_mid_gap_eV": null, "growth_for_these_energies": {"favours_the_defect": "most", "chemical_potentials_from_elements_at_0_K_eV": {"N": -1.03, "O": -3.3}, "in_equilibrium_with": ["elemental In", "N₂ gas at 1000 K and 1 bar", "solid Nb₂O₅ from the Materials Project"]}, "unpaired_electrons": {"+3": 0, "+2": 1, "+1": 0, "0": 1, "-1": 0}, "capture_of_a_carrier": {"charge_before": 0, "captures": "electron", "zero_phonon_line_eV": 2.67, "relaxation_energy_eV": null, "mean_phonon_energy_meV": null, "huang_rhys_factor": null, "classical_barrier_to_nonradiative_capture_eV": null, "emission_peak_if_radiative_eV": null, "emission_width_at_300_K_eV": null}}, "ground_state": {"method": "r²SCAN", "program": "our DFT code", "energy_above_hull_meV_per_atom": 0, "magnetic_order": "none"}, "notes_on_the_results": {"notes": ["Charges from +3 to −1 were calculated, in a supercell of 96 atoms whose images lie 11.3 Å apart. There, at one mean-value k-point, away from Γ, VASP relaxed 79 defect structures with PBEsol, and then, with r²SCAN, the best at each charge that the defect held. A relaxation stops, often at its first step in the second functional, once it is predicted to gain under 4 meV more in the first or 8 meV in the second, and that gain is counted. One that runs out of steps may have up to 50 meV left. The size correction (after Kumagai and Oba) uses a static permittivity of 16 to 26 by axis. Each of two sites of O had its own search through the charges. The numbers here are for the site O2, on which the defect costs least in r²SCAN, to within 0.05 eV, at a charge of 0.", "Aligned by the mean electrostatic potential, HSE06's valence-band top lies 0.73 eV below r²SCAN's, and its conduction-band bottom 0.35 eV above r²SCAN's, whose gap is 3.73 eV with the supercell's settings. Unless it is said below, a deep level stays put while those edges move, so its depth changes by that edge's shift.", "The formation energies and levels are from single points in our DFT code with r²SCAN, at the same k-point, on the structures that VASP relaxed: the perfect cell's and the defect's at charges of +3, +2, +1, 0 and −1. The elements' energies are our DFT code's too, as the chemical potentials are. The structures, the spins, the orbitals that decide which states count, the changes in the larger supercell and the relaxation that follows a capture are VASP's. So are r²SCAN's own gap and band edges above, and the energy by which the perfect crystal traps a carrier, which therefore compares only roughly with the energies here. Any other structure's energy is VASP's, plus the two codes' difference at the nearest of those charges.", "With r²SCAN, VASP also relaxed the states that are stable or nearly so in a larger supercell, of 240 atoms whose images lie 15.5 Å apart, and corrected them likewise. That changed their energies by −0.02 eV at +3, +0.07 eV at +2, −0.03 eV at +1, 0.00 eV at 0 and 0.00 eV at −1. The results include those changes, while the structures, the relaxation that follows a capture and any other state's energy are the first cell's. Counting from the valence-band top, the first cell alone gave (+3/+2) at 1.10 eV; (+2/0) at 1.89 eV; (0/−1) at 2.12 eV. Not all of that is settled.", "At a charge of −1, it has 2 Nb at 1.94 to 2.05 Å and 1 In at 2.09 Å, where O had 2 Nb at 1.98 to 2.16 Å and 1 In at 2.12 Å. At a charge of 0, with one unpaired electron and 68% of the atoms' spin on one N, it has 2 Nb at 2.06 to 2.18 Å and 1 In at 2.12 Å, where O had 2 Nb at 1.98 to 2.16 Å and 1 In at 2.12 Å. At a charge of +2, with one unpaired electron and 86% of the atoms' spin on one N and one O, it has 1 O at 1.37 Å and 1 In at 2.16 Å, where O had 2 Nb at 1.98 to 2.16 Å and 1 In at 2.12 Å (of which 2 Nb are now 2.38 to 2.68 Å away), and lies 0.7 Å off the site, and one O atom has moved 1.0 Å towards the defect's site. At a charge of +3, it has 2 O at 1.41 to 1.45 Å and 1 Nb at 2.12 Å, where O had 2 Nb at 1.98 to 2.16 Å and 1 In at 2.12 Å (of which 1 In is now 2.57 Å away and 1 Nb is now 3.49 Å away), and lies 1.7 Å off the site.", "At a charge of +1 it or the atoms near it can rearrange, but the best such structure that was found misses being stable by 0.13 eV where it comes nearest: it has 1 O at 1.45 Å, 2 Nb at 2.16 Å and 1 In at 2.21 Å, where O had 2 Nb at 1.98 to 2.16 Å and 1 In at 2.12 Å, and lies 0.7 Å off the site, and one O atom has moved 0.8 Å towards the defect's site.", "At a charge of 0 the defect can capture an electron from the conduction-band bottom, which frees 2.67 eV. The energy that the atoms then give to phonons is too sensitive to the small forces that were left on the initial structure, so it isn't given, and nor is what follows from it. Any error in HSE06's gap passes into these energies. The electron is taken from its band's edge, though by this method it first traps itself in this crystal, by 0.21 eV, which would lower the zero-phonon line by as much.", "The levels on the other site are only for information, and are from r²SCAN's energies in the first supercell, counted from HSE06's valence-band top. On O1 it costs 0.04 eV more in mid-gap, and has (+3/+2) at 1.63 eV; (+2/0) at 1.82 eV; (0/−1) at 2.10 eV.", "The closed shell at a charge of +1 came out unstable beside a stable open one, from whose structure it wasn't started. So a lower form or spin of it may have been missed, and its energy and levels aren't settled. That charge may be the lowest in mid-gap, so the energy there isn't settled.", "These numbers aren't settled, and are only for information. The charges that came out stable are +3, +2, 0 and −1. With the Fermi level at the valence-band top, the formation energy came out at 0.98 eV at a charge of +1. Counted from the valence-band top, the runs put the level (+2/0) at 1.86 eV. In mid-gap the formation energy came out at 2.44 eV.", "N₂ and O₂ are taken as no richer than at 1000 K and 1 bar, and all else is at 0 K. With the Fermi level less than 0.73 eV above the valence-band top its energy is below zero, so it would form until it had pushed the Fermi level back.", "No charge more positive than +3 was calculated, though it may reach one, so a level may be missing, and the formation energy too high. Only the nearest neighbours are listed, so longer bonds may be left out. An element's sites are numbered in the order in which the structure lists them. In such a compound of Nb, HSE06's gap may be too wide as well as too narrow, and the levels' depths err with it. The edges' error also passes into the formation energies of charged states, and of those with a shallow or localised carrier."]}, "run_times": {"this_property": ["Our DFT code, r²SCAN single point, 7 runs: from 4 s (12 atoms, 72 k-points) to 2.3 min (96 atoms, 1 k-point, spin-polarised, charged cell) on 4 vCPUs, summing to 9.1 min.", "Our DFT code, HSE06 single point with band energies (12 atoms, 36 k-points, bands at 12 k-points): 70 s on 16 vCPUs (AMD EPYC).", "Our DFT code, r²SCAN single point with band energies (12 atoms, 128 k-points, bands at 4 k-points): 10 s on 4 vCPUs (AMD EPYC).", "Our DFT code, r²SCAN DFPT Γ-point phonons, permittivity and Born charges with their ground state (12 atoms, 72 k-points, further k-points of its own for the field's response): 79 s on 4 vCPUs (Intel Xeon Platinum 8375C).", "pydefect, finite-size charge corrections, 86 runs: 2 to 4 s each on 4 vCPUs, summing to 4.0 min.", "Its runs, timed or not, include those on the perfect crystal, and any on an element, but not those behind its hull of competing phases."]}}